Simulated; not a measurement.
{"formula": "Rb2ZrBi2", "space_group": "Ibam", "property": "orbital make-up of the electronic states", "method": {"name": "r²SCAN+rVV10, with Löwdin's projections of the states", "program": "our DFT code", "known_error": "In our tests on 61 crystals, our DFT code and VASP agreed within 0.05 eV on a centre and 1 point on a share nine times in ten, but another choice of orbitals often changes a share by 10 to 60% of itself, and typically moves a centre by 0.1 eV, or by 0.3 for an early metal's d and 0.7 for a metal's p."}, "notes": ["Our DFT code projects the states on free atoms' orbitals, made orthogonal by Löwdin's method, and our own script averages over energy, so counts and shares are approximate.", "A shell's centre is the mean energy of the middle 80% of its filled states, over all its element's atoms, and its marks are the means around their 10% and 90% points. Its count includes its share of the bonds, so a formally empty shell has one too.", "Energies are from the valence-band top, and states are counted down to −17 eV. A shell may have gaps between its marks, so its centre is a mean and needn't be a level. Weight in a distant band can pull a mark far out, and the centre too.", "The shares of the highest filled and the lowest empty state are means over any states that are degenerate with them. Those within 0.3 eV can differ, since a flatter band nearby can outweigh that state.", "The rest of the states lies in shells that aren't named, such as most elements' outer s, or in no orbital, as between the atoms. Most metals' empty p shells aren't projected on, so their neighbours' counts and shares take in part of that weight.", "These states are calculated without spin–orbit coupling, which would split Bi 6p and Rb 4p, and could mix or swap the make-up of the band edges.", "The remaining notes are on the crystal's structure and ground state.", "The ground state's two gaps alone don't show whether spin–orbit coupling has inverted the bands.", "Without spin–orbit coupling, the gap in r²SCAN+rVV10 of a compound of Pb, Bi or Po can be far wider than the real one, as it is in PbTe and Bi₂Te₃."], "values": {"filled_shells": {"Rb 4p": {"electrons_per_atom": 6.0, "centre_eV": -12.18, "lower_mark_eV": -12.3, "upper_mark_eV": -12.1}, "Zr 4d": {"electrons_per_atom": 2.8, "centre_eV": -1.66, "lower_mark_eV": null, "upper_mark_eV": -1.1}, "Bi 6s": {"electrons_per_atom": 1.7, "centre_eV": -10.16, "lower_mark_eV": -10.5, "upper_mark_eV": -9.8}, "Bi 6p": {"electrons_per_atom": 4.1, "centre_eV": -1.55, "lower_mark_eV": -2.6, "upper_mark_eV": -0.9}}, "shares_within_0.3_eV_of_the_valence_band_top_percent": {"Bi 6p": 87, "Zr 4d": 9, "the rest": 5}, "shares_within_0.3_eV_of_the_conduction_band_bottom_percent": {"Zr 4d": 81, "Bi 6p": 7, "Bi 6s": 2, "the rest": 10}, "shares_of_the_highest_filled_state_percent": {"Bi 6p": 95, "Zr 4d": 3, "the rest": 3}, "shares_of_the_lowest_empty_state_percent": {"Zr 4d": 72, "Bi 6p": 12, "Bi 6s": 2, "the rest": 14}}, "structure": {"cell": {"a": 7.999, "b": 15.132, "c": 7.361}, "sites": [["Rb", "8j", 0.1581, 0.3502, 0], ["Zr", "4a", 0, 0, 0.25], ["Bi", "8j", 0.1932, 0.1051, 0]], "relaxed_in": "r²SCAN+rVV10", "starting_structure": "a calculated one from the Alexandria database"}, "ground_state": {"method": "r²SCAN+rVV10", "program": "our DFT code", "energy_above_hull_meV_per_atom": 15, "magnetic_order": "none"}, "notes_on_the_results": {"notes": ["Part of Zr 4d lies far down, among the s bands, which pull its lower mark down to −5.0 eV, so that isn't given as a value.", "The highest energy at which Rb 4p holds most of the states is −12.10 eV, and the next band begins 1.50 eV above that."]}, "run_times": {"this_property": ["Our DFT code, r²SCAN+rVV10 single point with density of states (10 atoms, 5×5×5 k-mesh, 9×9×9 k-mesh for the density of states): 38 s on 16 vCPUs (Intel Xeon)."]}}